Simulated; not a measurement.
{"material": "amorphous Ga₇₅Co₂₅", "nominal_atomic_percent": {"Co": 25.0, "Ga": 75.0}, "how_its_cells_were_made": "The learned potential PET-OMat-S 1.0 cooled 6 melts of about 100 atoms (starting temperature 1200 to 1400 K) at 9 to 11 K/ps, with its pressure corrected to DFT's, to 45% of their starting temperature, and then to 300 K in a few ps. VASP, in r²SCAN at one k-point, with collinear spin from a ferromagnetic start, then relaxed each glass's atoms and volume at 0 K. So fast a quench leaves more disorder than a real glass has, and the composition may really crystallise or unmix.", "cell": "Number 4 of 6. One cell's values scatter about the glass's.", "atoms_in_the_cell": {"Co": 25, "Ga": 75}, "structure": {"method": "A learned potential's quench, relaxed in r²SCAN by VASP.", "cubic_cell_side_angstrom": 11.444, "positions_angstrom": {"Co": [[8.62, 10.07, 8.52], [10.12, 1.67, 2.66], [0.57, 2.44, 8.38], [8.01, 1.48, 4.42], [4.12, 0.15, 3.78], [6.67, 2.23, 0.25], [1.4, 3.3, 5.97], [2.72, 10.01, 10.07], [7.95, 4.72, 0.81], [8.93, 10.66, 3.35], [9.63, 4.57, 3.08], [8.0, 7.54, 1.02], [4.74, 5.79, 9.64], [6.81, 10.11, 1.35], [5.0, 1.43, 7.5], [7.35, 2.36, 8.85], [7.27, 0.21, 10.69], [4.29, 3.79, 5.95], [11.35, 6.48, 9.67], [5.67, 7.16, 4.1], [1.55, 10.17, 7.45], [11.03, 1.86, 10.81], [5.1, 7.38, 7.24], [3.37, 4.46, 1.96], [1.3, 1.02, 3.9]], "Ga": [[5.02, 4.75, 3.8], [4.24, 8.15, 9.45], [1.19, 8.48, 9.12], [6.5, 8.62, 5.71], [10.6, 3.31, 6.71], [8.57, 3.72, 5.0], [9.97, 8.36, 9.35], [7.72, 9.17, 10.7], [6.88, 6.27, 8.41], [1.94, 2.51, 10.29], [3.72, 6.54, 5.45], [6.24, 5.47, 5.95], [8.17, 10.75, 5.8], [7.36, 1.84, 6.59], [3.88, 6.32, 0.41], [5.6, 8.07, 1.59], [6.79, 0.06, 8.36], [9.4, 6.11, 11.01], [3.28, 8.75, 7.04], [5.24, 1.57, 9.89], [2.96, 0.41, 0.05], [3.56, 11.3, 8.3], [3.26, 1.81, 5.23], [7.95, 2.9, 2.45], [8.75, 2.63, 10.75], [2.29, 6.08, 9.79], [3.45, 6.76, 2.89], [7.55, 8.64, 3.24], [5.73, 2.26, 4.55], [0.74, 1.44, 1.44], [9.96, 6.13, 4.93], [0.57, 7.31, 0.38], [7.33, 5.84, 2.84], [8.4, 0.57, 1.36], [0.98, 4.94, 7.81], [2.89, 2.55, 7.72], [10.3, 3.6, 1.08], [2.81, 8.75, 0.7], [9.89, 6.14, 7.77], [10.11, 8.78, 4.29], [2.35, 10.53, 2.56], [6.6, 8.84, 8.35], [3.61, 5.36, 7.65], [9.73, 11.18, 10.38], [5.13, 10.19, 10.92], [10.61, 10.53, 7.42], [0.79, 0.94, 6.46], [4.63, 9.3, 3.75], [6.5, 6.51, 11.11], [11.34, 3.15, 4.1], [1.14, 8.06, 3.18], [9.79, 6.85, 2.33], [11.21, 10.84, 2.77], [9.68, 1.66, 8.57], [2.36, 10.66, 5.25], [0.53, 5.49, 2.77], [0.97, 0.21, 9.31], [11.21, 4.11, 9.97], [5.28, 11.16, 5.9], [6.56, 11.34, 3.43], [8.26, 4.2, 7.62], [5.51, 3.69, 7.99], [9.41, 9.42, 1.31], [2.53, 4.22, 4.16], [1.48, 4.54, 0.57], [1.14, 6.07, 5.44], [8.95, 8.3, 6.75], [5.25, 0.68, 1.36], [0.56, 8.51, 6.1], [3.16, 2.06, 2.39], [5.62, 3.84, 1.54], [0.51, 10.23, 0.15], [6.64, 4.17, 10.28], [10.24, 0.7, 4.87], [3.95, 3.83, 10.99]]}}, "density": {"method": "The volume that VASP's r²SCAN gave after the learned potential's quench.", "known_error": "Against 31 measured amorphous metals it was 3% high on average, and its root-mean-square error in a change was 9%.", "g_per_cm3": 7.43}}